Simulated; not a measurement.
{"formula": "Cs2NaAsS4", "space_group": "C2/m", "property": "refractive index and optical absorption", "method": {"name": "r²SCAN+rVV10 by independent particles, moved to HSE06's gap, without excitons, local fields, phonons or spin–orbit coupling", "program": "dft", "known_error": "In our tests on 54 crystals with direct gaps over 1.2 eV, it missed the refractive index measured below the gap by 3% on average, while Abbe numbers were about a quarter too high, and absorption near the edge was often only half the measured."}, "notes": ["The onsets share the error of HSE06's gap. In our tests on 150 semiconductors to which it gave 1 to 4 eV, HSE06 missed the measured gap by 0.3 eV on average, and was up to about 1 eV too narrow in ionic ones.", "The remaining notes are on the crystal's structure and ground state.", "The gap in r²SCAN+rVV10 is typically 20 to 30% too narrow, by our tests."], "structure": {"cell": {"a": 12.715, "b": 7.121, "c": 11.745, "beta": 111.26}, "sites": [["Cs", "4i", 0.0278, 1, 0.3139], ["Cs", "4i", 0.3234, 1, 0.9054], ["Na", "4i", 0.3451, 1, 0.5678], ["As", "4i", 0.3121, 1, 0.2631], ["S", "4i", 0.165, 1, 0.0974], ["S", "4i", 0.4659, 1, 0.2222], ["S", "8j", 0.1884, 0.2531, 0.6269]], "relaxed_in": "r²SCAN+rVV10", "starting_structure": "a guess, made by putting other elements into another crystal's structure, and relaxing or resizing it with learned potentials"}, "values": {"refractive_index_at_long_wavelengths": 1.96, "electronic_permittivity": 3.86, "refractive_index_at_589_nm": 2.04, "refractive_index_at_589_nm_by_polarisation": {"at 54° from c": 2.01, "at 33° from a": 2.04, "along b": 2.06}, "birefringence_at_long_wavelengths": 0.027, "birefringence_at_589_nm": 0.047, "abbe_number": 17, "onset_of_direct_absorption_at_1_per_μm_eV": 3.24, "onset_above_band_gap_eV": 0.13, "onset_of_direct_absorption_at_10_per_μm_eV": 3.89, "direct_absorption_at_589_nm_per_μm": 0, "efficiency_of_an_ideal_solar_cell_0.5_μm_thick_by_direct_absorption_percent": 2.5}, "ground_state": {"method": "r²SCAN+rVV10", "program": "dft", "energy_above_hull_meV_per_atom": 10, "magnetic_order": "none"}, "notes_on_the_results": {"notes": ["Every transition is moved up by 0.79 eV, which makes the least direct gap 3.10 eV, as in HSE06. That is also its band gap.", "The transition across r²SCAN+rVV10's least direct gap, at Γ, is weak: its Kane energy 2|p|²/m is 0.11 eV, as a mean over polarisations. The first transition at that point whose mean Kane energy is 1 eV or more lies 0.56 eV higher.", "Some polarisation reaches 1 per μm at 3.19 eV, and at 3.59 eV all of them do, a spread of 0.39 eV. The first polarisation lies along b and the last at 7° from a, 90° apart.", "Up to 10 eV, the mean ε₂, smoothed by 0.1 eV, has peaks of 1.7 at 4.1 eV, 7.4 at 7.4 eV and 4.9 at 8.9 eV.", "Sunlight (AM1.5G) offers 1.3 mA/cm² above the band gap of 3.10 eV, of which a film 500 nm thick on a mirror, with no reflection at its front, absorbs 1.0. With only the radiative loss of a perfect absorber with that gap, a film's efficiency would be 2.5%.", "The remaining notes are on the crystal's structure and ground state.", "The crystal's relaxation began in space group P-1 with 16 atoms in the primitive cell, and ended within 0.03 Å of the higher symmetry of space group C2/m."]}, "run_times": {"this_property": ["HSE06 single point with band energies (16 atoms, 24 k-points, bands at 4 k-points): 28 s on 32 vCPUs (Intel Xeon).", "r²SCAN+rVV10 single point with independent-particle optics (16 atoms, 32 k-points, 153 bands, k·p interpolation between the k-points): 20 s on 16 vCPUs (AMD EPYC).", "r²SCAN+rVV10 single point with independent-particle optics (16 atoms, 32 k-points, 1 k-point for the optics, 31 empty bands): 16 s on 16 vCPUs (AMD EPYC).", "Together these used 25 vCPU-minutes."]}}